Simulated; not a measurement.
{"film": "amorphous In–Zn oxide (In:Zn = 1:3)", "defect": "an oxygen vacancy", "method": "Plane-wave PAW DFT in VASP 6.6.1, with the potentials In_d, Ga_d_GW, Zn, O and H, at 450 eV, in a periodic amorphous cell of about 72 metal atoms, made self-consistent at the one k-point (¼, ¼, ¼). Each run begins with a rough one in PBEsol, which in a charged cell gives a BRMIX warning, as it starts from neutral atoms. Every run is a single point at a structure that r²SCAN relaxed in our DFT code, in a cell that a learned potential had quenched. A defect's structure is a minimum from a search about one site. It needn't be the lowest there, nor its charge the stable one. The cell has one defect for about 100 O, and a uniform background cancels any charge. Its O are matched to the perfect film's by the least movement, which also names any vacant site, and a distance from the defect is from the nearest of that site and its H. r²SCAN and LAK are meta-GGAs, and HSE06 is a screened hybrid. A shift is a core electron's binding energy, as XPS sees it, less its element's mean in the perfect cell. An initial-state shift has no hole, and is that of the depth of r²SCAN's 1s level, for the metals too. A shift with the hole comes from the cost in total energy of taking an electron from one atom's O 1s, In 3d, Ga 2p or Zn 2p shell and out of the cell, while the valence electrons relax, without spin, and the atoms and the other core electrons are held. That cost less the 1s level's depth is set against its mean over eight O, or two atoms of that metal, drawn at random from the perfect cell, and the difference is added to the initial-state shift. A defect's cell is aligned with the perfect one on the levels of the half of the atoms that lie furthest from the defect. The atoms described are any hydroxyl's O, the nearest metal to any H on metal and, where electrons are trapped, the nearby metal or pair of metals whose spheres gain most s electrons in r²SCAN. Beside an H, those must also match the metals that hold the electrons in our DFT code. If that leaves no O or no metal, the most changed one is added, which is that within 4 Å whose 1s level the defect moves most, up or down. In, Ga and Zn count as bonded to O within 2.65, 2.35 and 2.5 Å, and to H within 2.45, 2.2 and 2.25, and H to O within 1.3.", "film's_making": "The film is modelled by 7 cubic, periodic and stoichiometric cells of 153 atoms, with no surface and no hydrogen of their own. A learned potential cooled each from a melt, at 30 K/ps from 1,900 to 700 K, at no pressure. Most compositions were cooled more slowly, but those like this one then tend to crystallise. 3 more of this film's cells were dropped for beginning to crystallise. r²SCAN relaxed the cells to zero pressure, though a cube keeps a shear stress of about 1 GPa, and aged them: it put a vacancy (neutral, and +2) or a proton at each O, or a hydride beside each metal atom, relaxed, undid that and relaxed again, and kept any form that was over 0.04 eV lower with no O–O or metal–metal bond. A wider search can still find lower ones. A sputtered or ALD film isn't made so, and its structure may differ.", "known_errors": "An initial-state shift can have the wrong sign beside a defect: in our first 450 or so defects, r²SCAN's hole added 0.4 to 1.0 eV at a hydroxyl, and took 0.3 to 1.0 eV from a metal with trapped electrons, 0.2 ± 0.1 from a hydride's metal and 0.1 ± 0.2 from an O beside a vacancy. Beside a charged defect that was alone, with no free carriers, the shifts would be roughly 0.2 eV higher for each positive charge and lower for each negative one, which can be 100% of them, and that isn't added. The few drawn atoms leave the zero of the shifts with a hole unsure by about 0.04 eV, or 8% of a shift of 0.5 eV. In five defects' cells, a cutoff of 600 eV or four k-points moved r²SCAN's shifts by at most 0.01 eV, or 2% of their mean size. Between gases, such shifts were within about 5% of those of PySCF with all electrons, though each metal had only two or three gases. No larger cell was tried, and no second code has repeated a film.", "lab_check": "Against hydroxyls' measured O 1s shifts in eight crystalline hydroxides and oxyhydroxides, r²SCAN's were 14% (0.16 eV) off on average, mostly too small, which passes our bar of 25%. LAK's and HSE06's were 12% off. In amorphous InGaZnO₄, ZnGa₂O₄ and ZnAl₂O₄, seven separations of O 1s from a metal's line, less the same in that metal's own oxide, were 92% (0.23 eV) off in r²SCAN, which misses that bar, though the sources themselves scatter by 0.1 to 0.3 eV. The shifts of metal–metal bonds in GaSe and InSe had the right sign and were 33% too small, but are too few for a test. No shift at a vacancy or a hydride was checked.", "series": "XPS shifts: oxygen vacancies in amorphous In–Zn oxide (In:Zn = 1:3)", "cell": {"name": "cell 5, site 93", "atoms_with_no_defect": "In18 Zn54 O81", "side_Å": 12.4, "film's_density_g/cm³": 6.03}, "charge": "0", "metals_about_the_vacant_site_in_the_perfect_film": "In2Zn", "atoms_within_4_Å_of_the_defect_or_described_below,_by_their_numbers_in_this_cell,_xyz_in_Å": "the vacant site: 0.00 0.00 0.00; Zn 30: -0.95 -0.63 0.31; In 7: 1.62 0.64 0.83; In 0: -0.06 0.34 -2.05; O 113: -1.96 0.97 0.99; O 132: -0.20 -2.11 1.47; O 82: -1.75 -1.98 -1.01; O 121: 2.70 0.51 -0.93; O 86: -1.20 2.32 -1.60; O 115: 1.43 2.79 0.06; Zn 41: -0.99 1.66 2.55; O 79: 1.01 1.59 2.60; Zn 52: 2.50 -1.45 -1.72; O 103: 1.70 -2.90 -0.73; Zn 21: -2.83 1.89 -0.58; Zn 34: -0.40 3.44 -0.24; In 11: -0.31 -3.50 -0.30; O 80: 1.17 -1.18 -3.14; Zn 51: 1.53 -1.99 2.52; O 94: 3.00 -0.67 1.93; Zn 69: 2.34 2.31 -1.69; O 120: -1.66 -0.29 3.39; O 140: 1.12 1.72 -3.20; Zn 20: -3.19 -0.04 2.10; Zn 45: -2.81 -0.90 -2.48; O 128: -1.44 -0.01 -3.67", "about_this_form": ["In r²SCAN this form's highest filled level lies 0.3 to 0.7 eV under the conduction edge. "], "atoms": [{"line": "O 1s of atom 113", "is": "the most changed O within 4 Å", "neighbours_(and_how_many_O_each_metal_has)": "Zn at 1.94 Å (4 O), Zn at 1.96 Å (4 O), Zn at 2.01 Å (4 O), Zn at 2.01 Å (3 O)", "from_the_defect_Å": 2.4, "in_the_perfect_film": "Zn at 1.90 Å (4 O), Zn at 1.92 Å (4 O), Zn at 2.01 Å (4 O), Zn at 2.06 Å (5 O)", "moved_from_there_Å": 0.95, "initial-state_shift_in_r²SCAN_eV": 0.33, "of_which_the_change_from_the_perfect_film_eV": 0.43, "shift_with_the_hole_eV": {"r²SCAN": 0.2, "LAK": 0.17, "HSE06": 0.19}}, {"line": "In 3d of atom 0", "is": "a metal with a share of the trapped electrons", "neighbours": "O at 2.15, 2.15, 2.23 and 2.34 Å; nearest metal Zn at 2.70 Å", "from_the_defect_Å": 2.08, "in_the_perfect_film": "O at 2.06, 2.13, 2.13, 2.22 and 2.28 Å; nearest metal Zn at 2.99 Å", "moved_from_there_Å": 0.06, "s_electrons_gained_in_r²SCAN": 0.1, "initial-state_shift_in_r²SCAN_eV": 0.48, "of_which_the_change_from_the_perfect_film_eV": 0.3, "shift_with_the_hole_eV": {"r²SCAN": -0.16, "LAK": -0.15, "HSE06": -0.22}}, {"line": "Zn 2p of atom 30", "is": "a metal with a share of the trapped electrons", "neighbours": "O at 2.01, 2.02 and 2.05 Å; nearest metal In at 2.70 Å", "from_the_defect_Å": 1.18, "in_the_perfect_film": "O at 1.93, 2.09, 2.10, 2.12 and 2.22 Å; nearest metal Zn at 2.68 Å", "moved_from_there_Å": 0.78, "s_electrons_gained_in_r²SCAN": 0.09, "initial-state_shift_in_r²SCAN_eV": 1.2, "of_which_the_change_from_the_perfect_film_eV": 1.16, "shift_with_the_hole_eV": {"r²SCAN": 0.54, "LAK": 0.52, "HSE06": 0.54}}], "other_atoms_within_4_Å": {"columns": "the atom (and its neighbours), its distance from the defect in Å, its initial-state shift in r²SCAN, and the change in that from the perfect film, in eV", "rows": ["In 7 (4 O, was 5 O) 1.93 0.64 0.64", "O 132 (InZn3, was InZn4) 2.58 0.53 0.41", "O 82 (In2Zn2) 2.83 0.40 0.10", "O 121 (InZn3) 2.90 0.13 0.09", "O 86 (InZn3) 3.07 0.07 0.01", "O 115 (InZn3) 3.13 0.04 0.15", "Zn 41 (4 O) 3.20 0.12 0.09", "O 79 (In2Zn2) 3.21 0.04 0.04", "Zn 52 (4 O) 3.36 -0.24 0.08", "O 103 (In2Zn) 3.44 -0.20 0.08", "Zn 21 (4 O) 3.45 -0.12 0.02", "Zn 34 (4 O) 3.47 -0.12 -0.06", "In 11 (6 O) 3.52 0.28 0.14", "O 80 (InZn3) 3.55 -0.04 -0.01", "Zn 51 (4 O) 3.56 0.31 -0.01", "O 94 (InZn3) 3.63 0.20 -0.05", "Zn 69 (4 O) 3.69 0.03 0.16", "O 120 (Zn5) 3.78 -0.06 0.17", "O 140 (InZn3) 3.80 0.04 0.10", "Zn 20 (4 O) 3.82 0.21 0.08", "Zn 45 (4 O) 3.86 0.39 -0.03", "O 128 (InZn3) 3.94 0.15 -0.03"]}, "initial-state_shifts_in_r²SCAN_of_the_cell's_80_O": {"mean_change_from_the_perfect_film_of_the_13_within_4_Å_eV": 0.12, "greatest_eV": {"here": 0.69, "at_the_same_sites_in_the_perfect_film": 0.92}, "number_over_+0.8_eV": {"here": 0, "at_the_same_sites_in_the_perfect_film": 1}}, "mean_seconds_for_one_hole_on_16_vCPUs,_with_the_last_two_starting_from_r²SCAN's_orbitals": {"the start in PBEsol": 172, "r²SCAN": 300, "LAK": 453, "HSE06": 1914}, "run_times": ["r²SCAN ground state, with core levels and field gradients, in VASP, 2 runs (152 to 153 atoms): 495 to 571 s each on 16 vCPUs (AMD EPYC, Intel Xeon).", "single points with a core hole in r²SCAN, then LAK, then HSE06, in VASP, 3 runs (152 atoms): 2,450 to 3,508 s each on 16 vCPUs (AMD EPYC).", "LAK ground state, with core levels and field gradients, in VASP (152 atoms): 768 s on 16 vCPUs (AMD EPYC).", "HSE06 ground state, with core levels and field gradients, in VASP (152 atoms): 2,116 s on 16 vCPUs (Intel Xeon)."]}